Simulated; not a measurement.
{"formula": "Y4AgSe2S", "space_group": "P2/m", "property": "orbital make-up of the electronic states", "method": {"name": "r²SCAN, with Löwdin's projections of the states", "program": "our DFT code", "known_error": "In our tests on 61 crystals, our DFT code and VASP agreed within 0.05 eV on a centre and 1 point on a share nine times in ten, but another choice of orbitals often changes a share by 10 to 60% of itself, and typically moves a centre by 0.1 eV, or by 0.3 for an early metal's d and 0.7 for a metal's p."}, "notes": ["Our DFT code projects the states on free atoms' orbitals, made orthogonal by Löwdin's method, and our own script averages over energy, so counts and shares are approximate.", "A shell's centre is the mean energy of the middle 80% of its filled states, over all its element's atoms, and its marks are the means around their 10% and 90% points. Its count includes its share of the bonds, so a formally empty shell has one too.", "Energies are from the Fermi level, and states are counted down to −12 eV, or −17 for Y 4d, Se 4p and S 3p. A shell may have gaps between its marks, so its centre is a mean and needn't be a level. Weight in a distant band can pull a mark far out, and the centre too.", "Densities of states are of both spins, and are converged to about 5%, except beside narrow peaks and in dips. Those at the Fermi level are averaged over about 0.1 eV, so beside a steep edge they take in its tail.", "The rest of the states lies in shells that aren't named, such as most elements' outer s, or in no orbital, as between the atoms. Most metals' empty p shells aren't projected on, so their neighbours' counts and shares take in part of that weight.", "The d shell of Y is wide enough to take in part of the neighbours' states, so its weight in the filled states and at the Fermi level can be too high.", "These states are calculated without spin–orbit coupling, which would split Se 4p."], "structure": {"cell": {"a": 7.084, "b": 4.001, "c": 7.124, "beta": 108.86}, "sites": [["Ag", "1a", 0, 0, 0], ["Y", "2m", 0.2399, 0, 0.74], ["Y", "2n", 0.2454, 0.5, 0.2539], ["Se", "1e", 0.5, 0.5, 0], ["Se", "1g", 0.5, 0, 0.5], ["S", "1f", 0, 0.5, 0.5]], "relaxed_in": "r²SCAN", "starting_structure": "a calculated one from the Alexandria database"}, "values": {"filled_shells": {"Ag 4d": {"electrons_per_atom": 9.7, "centre_eV": -5.68, "lower_mark_eV": -5.9, "upper_mark_eV": -5.2}, "Y 4d": {"electrons_per_atom": 2.2, "centre_eV": -2.96, "lower_mark_eV": null, "upper_mark_eV": -0.3}, "Se 4p": {"electrons_per_atom": 4.6, "centre_eV": -4.84, "lower_mark_eV": -6.0, "upper_mark_eV": -3.9}, "S 3p": {"electrons_per_atom": 4.7, "centre_eV": -5.13, "lower_mark_eV": -6.1, "upper_mark_eV": -4.2}}, "states_at_the_fermi_level_per_eV_per_atom": 0.6, "mean_states_per_eV_per_atom_in_ranges_from_the_fermi_level": {"−1.5 to 0 eV": 0.42, "−0.3 to 0 eV": 0.55, "0 to 0.3 eV": 0.47, "0 to 1.5 eV": 0.52}, "shares_at_the_fermi_level_percent": {"Y 4d": 77, "Se 4p": 5, "S 3p": 1, "Ag 4d": 1, "the rest": 16}, "states_at_the_fermi_level_per_eV_per_atom_of_its_element": {"Ag 4d": 0.05, "Y 4d": 0.93, "Se 4p": 0.12, "S 3p": 0.069}}, "ground_state": {"method": "r²SCAN", "program": "our DFT code", "energy_above_hull_meV_per_atom": 52, "magnetic_order": "none"}, "notes_on_the_results": {"notes": ["Part of Y 4d lies far down, among the s bands, which pull its lower mark down to −8.8 eV, so that isn't given as a value.", "Within 1.5 eV of the Fermi level the density of states, per eV and atom and averaged over about 0.1 eV, is highest (0.68) at −0.80 eV. Unaveraged, it is under 0.002, as in a gap or a very light band, from about −2.77 to −1.37 eV."]}, "run_times": {"this_property": ["Our DFT code, r²SCAN single point with density of states (8 atoms, 324 k-points, 1,600-point k-mesh for the density of states): 32 s on 16 vCPUs (AMD EPYC)."]}}